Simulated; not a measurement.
{"formula": "AuBr", "space_group": "P4_2/ncm", "property": "dielectric response", "method": {"name": "r²SCAN perturbation theory for the field, and r²SCAN+rVV10 finite displacements for the vibrations, at 0 K", "program": "dft", "known_error": "In our tests against measurements, in r²SCAN, electronic permittivities over 5, in transition metals' compounds, were typically 16% too high (12 crystals), and static ones under 20 in those compounds were 13% off (10, mostly measured at room temperature)."}, "notes": ["The indices and the reflectance, at normal incidence, hold well below the gap and above the vibrations, and the polarisability is by Clausius and Mossotti's relation. A single permittivity is a mean over directions, and the single index and the reflectance follow from the mean electronic permittivity. The principal indices are listed lowest first, and the birefringence is their spread.", "Tensors have x along a and y in the plane of a and b, and a Born tensor is that of the atom at its site's listed position, with a row for each direction of the field.", "The listed frequencies are harmonic, at Γ and transverse, with each degenerate set given once. Stability away from Γ wasn't calculated.", "The values leave out spin–orbit coupling.", "The remaining notes are on the crystal's structure and ground state.", "In our tests on compounds of Rh, Ir, Pd, Pt or Au with oxygen or a halogen, the gap in r²SCAN+rVV10 was typically 30 to 50% narrower than HSE06's, which may itself be too wide."], "structure": {"origin_choice": 2, "cell": {"a": 4.156, "c": 12.6}, "sites": [["Au", "4c", 0, 0, 0.5], ["Br", "4e", 0.25, 0.25, 0.1584]], "relaxed_in": "r²SCAN+rVV10", "starting_structure": "a measured one from the Crystallography Open Database"}, "values": {"static_permittivity": 6.78, "electronic_permittivity": 5.82, "ionic_permittivity": 0.95, "refractive_index": 2.41, "principal_refractive_indices": [2.175, 2.524, 2.524], "birefringence": 0.348, "reflectance_below_the_gap": 0.171, "electronic_polarisability_Å3_per_formula_unit": 8.01, "static_permittivity_tensor": [[7.64, 0, 0], [0, 7.64, 0], [0, 0, 5.04]], "electronic_permittivity_tensor": [[6.37, 0, 0], [0, 6.37, 0], [0, 0, 4.73]], "born_charges_e": [{"site": "Au", "mean": 0.82, "tensor": [[0.8, 0.1, 0.43], [0.1, 0.8, 0.43], [0.28, 0.28, 0.87]]}, {"site": "Br", "mean": -0.82, "tensor": [[-0.8, 0.03, 0], [0.03, -0.8, 0], [0, 0, -0.87]]}], "infrared_active_frequencies_cm-1": [22, 54, 71, 79, 181, 234], "permittivity_that_each_adds": [0.0, 0.16, 0.56, 0.03, 0.12, 0.07], "other_optical_frequencies_cm-1": [28, 46, 83, 91, 91, 126, 190, 198, 244], "highest_polar_longitudinal_frequency_cm-1": 239}, "ground_state": {"method": "r²SCAN+rVV10", "program": "dft", "energy_above_hull_meV_per_atom": 8, "magnetic_order": "none"}, "notes_on_the_results": {"notes": ["Of the 0.95 that the ions add to the mean permittivity, 0.56 comes from the vibration at 71 cm⁻¹ (kinetic energy 78% Br and 22% Au), 0.16 from that at 54 cm⁻¹ (77% Au and 23% Br) and 0.12 from that at 181 cm⁻¹ (52% Br and 48% Au). The polar vibrations' mean frequency, weighted by what each adds and taken over inverse squares, is 74 cm⁻¹.", "The lowest optical vibration's kinetic energy is 82% Au and 18% Br, and the highest one's 62% Br and 38% Au.", "The structure's symmetry forbids piezoelectricity.", "The remaining notes are on the crystal's structure and ground state.", "An estimate puts this formula's other structure higher. It rests on a stored DFT result in the DFT code's r²SCAN+D4, shifted by a fit to the scale of the DFT code's r²SCAN+rVV10. Only the shift depends on a structure that a learned potential relaxed."]}, "run_times": {"this_property": ["r²SCAN+rVV10 finite-difference Γ-point phonons with their ground state (8 atoms, 100 k-points): 34 s on 16 vCPUs (Intel Xeon).", "r²SCAN DFPT permittivity and Born charges with their ground state (8 atoms, 100 k-points, further k-points of its own for the field's response): 18 s on 16 vCPUs (AMD EPYC).", "Together these used 14 vCPU-minutes."]}}